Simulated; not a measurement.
{"formula": "Y4PtS2", "space_group": "Cmcm", "property": "surface energy and work function", "of": {"face": "(1 0 0)", "termination": "Y4PtS2, with Y4PtS2 at 1.91 Å beneath it as cut"}, "method": {"name": "r²SCAN on a slab", "program": "dft", "known_error": "In our r²SCAN tests on four faces of Fe and Ni, work functions were 0.25 to 1.0 eV too low, and Fe's mean surface energy matched measurement; other magnets' are untested."}, "notes": ["The slab was started in the crystal's magnetic order, and no other was tried at the face.", "The surface stress is rough: in our test on one face of a metal, it went from 0.8 to 1.9 N/m with the mesh and the thickness.", "The cut breaks 9.2 Y–S (2.74 to 2.79 Å) and 6.9 Y–Pt (2.83 to 2.91 Å) bonds per nm², for the two new faces together.", "The slab is bare and stoichiometric. A learned potential (PET-OMat) chose its cut and starting positions, from which r²SCAN relaxed it. A reconstruction may have been missed, and no other thickness was tried.", "The values leave out spin–orbit coupling."], "caution": "The crystal's structure or ground state is in some doubt; see the notes after the results.", "values": {"surface_energy_J_per_m2": 1.33, "work_function_eV": 3.14, "tensile_surface_stress_averaged_over_directions_N_per_m": 1.1, "outer_atoms_move_out_from_slab_middle_A": {"Y": {"least": -0.16, "greatest": -0.03}, "S": 0.05, "Pt": -0.18}}, "structure": {"cell": {"a": 3.829, "b": 12.783, "c": 13.631}, "sites": [["Y", "4a", 0, 0, 0], ["Y", "4c", 0, 0.4473, 0.25], ["Y", "8f", 0, 0.2821, 0.6246], ["Pt", "4c", 0, 0.1099, 0.25], ["S", "8f", 0, 0.3618, 0.0614]], "relaxed_in": "r²SCAN", "starting_structure": "a calculated one from the Alexandria database", "slab": {"atoms": 84, "thickness_A": 11.5, "surface_cell": {"a": 12.78, "b": 13.63, "gamma": 90.0}}}, "ground_state": {"method": "r²SCAN", "program": "dft", "energy_above_hull_meV_per_atom": 13, "magnetic_order": "ferromagnetic", "kind_of_order_is_decided_in_this_method": false}, "notes_on_the_results": {"notes": ["The remaining notes are on the crystal's structure and ground state.", "The magnetic order is undecided, since the lowest states are too close to rank with confidence. DFT often gives a metal weak moments that the real one lacks, so this one's may not be real."]}, "run_times": {"this_property": ["The learned potential PET-OMat, first guess at the structure, which DFT may not use (14 atoms): 7 s on 4 vCPUs (AMD EPYC).", "The learned potential PET-OMat, screening and relaxations of candidate slabs, 3 runs (at most 96 atoms): from 39 s (1 face) to 5.2 min (14 faces) on 16 vCPUs (AMD EPYC), summing to 6.7 min.", "r²SCAN relaxation in a fixed cell, 5 runs (spin-polarised, cell with vacuum): from 1.8 min (14 atoms, 60 k-points, 5 steps) to 7.2 min (28 atoms, 30 k-points, 8 steps) on 16 vCPUs, summing to 22 min.", "r²SCAN single point, 9 runs (spin-polarised): from 98 s (14 atoms, 675 k-points) to 10 min (84 atoms, 20 k-points, cell with vacuum) on 16 vCPUs (AMD EPYC), summing to 34 min.", "Together these used 17 vCPU-hours.", "These runs were for 5 cuts of its faces together."]}}